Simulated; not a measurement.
{"formula": "Cu2CdSnTe4", "space_group": "I-42m", "property": "phonon spectrum", "method": {"name": "harmonic phonons by finite displacements in r²SCAN+rVV10", "program": "The DFT code for the forces and phonopy 4.13 for the interpolation, with our own scripts for the force constants and sums", "known_error": "In our tests of r²SCAN on insulators without moments, the highest optical frequency at Γ, without any longitudinal shift, was typically 1.3% from the measured one (91 crystals) and the entropy at 298 K 1.2% (62), with nine in ten within about 6 and 4%, but one soft polar mode was 30% too low."}, "notes": ["The force constants are from frozen waves at 4 distinct wavevectors, on a superlattice that is at least 12 Å across.", "The band gap in r²SCAN+rVV10 is too small for Born charges, so the LO–TO splitting is left out near Γ, and the top of each band of modes may be too low. So may the highest frequency, and any gap between the bands may be too wide or not be real.", "The sums over the modes are given whether or not the crystal survives to each temperature, and leave out anharmonicity and thermal expansion.", "Its gap is so narrow that its electrons were smeared as a metal's are.", "An instability between the calculated wavevectors could be missed, as could a weak one to a uniform strain.", "The Debye temperature is that of a Debye spectrum with the same mean frequency, and can lie far from the usual one, which rests on the sound waves.", "The dispersion's lines are in the reciprocal axes of the conventional cell, and run from Γ up to the wave that doubles the primitive cell. A point with * is interpolated, which is least sure for the lowest branches, and can make a real mode imaginary. Without the LO–TO splitting, its longitudinal modes may be too low at ζ = 0, and any interpolated point is less sure.", "Wavevectors q are in the reciprocal axes of the conventional cell.", "The values leave out spin–orbit coupling.", "The remaining notes are on the crystal's structure and ground state.", "r²SCAN+rVV10 puts Cu's and Ag's filled d levels too high, so such a compound's gap is typically 0.6 to 1.1 eV too narrow, and can close.", "With spin–orbit coupling a gap in r²SCAN+rVV10 is usually too narrow, so it needn't be nearer the real one than the gap without."], "structure": {"cell": {"a": 6.218, "c": 12.3}, "sites": [["Cu", "4d", 0, 0.5, 0.25], ["Cd", "2a", 0, 0, 0], ["Sn", "2b", 0, 0, 0.5], ["Te", "8i", 0.2479, 0.2479, 0.358]], "relaxed_in": "r²SCAN+rVV10", "starting_structure": "a calculated one from the Materials Project"}, "values": {"has_imaginary_modes": false, "highest_frequency_cm-1": 196, "optical_frequencies_at_gamma_cm-1": [42, 42, 60, 61, 65, 65, 127, 130, 130, 132, 136, 139, 156, 156, 162, 163, 170, 170, 177, 177, 191], "frequencies_at_zone_boundary_cm-1": {"q = (1/2, 1/2, 0)": [33, 33, 35, 38, 39, 42, 59, 65, 102, 110, 115, 129, 139, 143, 149, 155, 156, 158, 164, 170, 172, 177, 179, 194], "q = (0, 0, 1)": [34, 34, 42, 42, 43, 49, 54, 54, 81, 91, 135, 135, 141, 142, 150, 157, 157, 158, 158, 170, 170, 181, 181, 196], "q = (1/2, 0, 1/2)": [40, 40, 48, 51, 54, 57, 65, 66, 88, 92, 114, 123, 137, 138, 148, 152, 154, 166, 168, 171, 171, 182, 183, 187]}, "dispersion_cm-1": {"(ζ, 0, 0)": {"ζ = 0": [0, 0, 0, 42, 42, 60, 61, 65, 65, 127, 130, 130, 132, 136, 139, 157, 157, 162, 163, 170, 170, 177, 177, 191], "ζ = 1/4*": [24, 29, 43, 46, 49, 55, 59, 65, 67, 117, 118, 134, 134, 137, 141, 153, 157, 160, 168, 169, 171, 179, 179, 188], "ζ = 1/2*": [39, 44, 46, 47, 58, 62, 62, 63, 84, 100, 107, 129, 131, 140, 149, 152, 153, 166, 168, 170, 171, 182, 184, 186], "ζ = 3/4*": [39, 42, 47, 47, 48, 54, 56, 57, 84, 96, 117, 134, 134, 143, 150, 153, 156, 164, 164, 169, 171, 181, 183, 192], "ζ = 1": [34, 34, 42, 42, 43, 49, 54, 54, 81, 91, 135, 135, 141, 142, 150, 157, 157, 158, 158, 170, 170, 181, 181, 196]}, "(ζ, ζ, 0)": {"ζ = 0": [0, 0, 0, 42, 42, 60, 61, 65, 65, 127, 130, 130, 132, 136, 139, 157, 157, 162, 163, 170, 170, 177, 177, 191], "ζ = 1/8*": [16, 18, 33, 43, 48, 57, 59, 64, 67, 121, 122, 134, 136, 137, 138, 155, 157, 160, 166, 170, 170, 177, 179, 190], "ζ = 1/4*": [27, 36, 43, 45, 50, 57, 62, 63, 67, 114, 120, 129, 136, 141, 142, 154, 156, 159, 169, 169, 171, 178, 181, 189], "ζ = 3/8*": [35, 38, 40, 41, 44, 47, 53, 66, 88, 114, 118, 127, 139, 143, 146, 154, 155, 161, 165, 170, 172, 179, 179, 192], "ζ = 1/2": [33, 33, 35, 38, 39, 42, 59, 65, 102, 110, 115, 129, 139, 143, 149, 155, 156, 158, 164, 170, 172, 177, 179, 194]}, "(0, 0, ζ)": {"ζ = 0": [0, 0, 0, 42, 42, 60, 61, 65, 65, 127, 130, 130, 132, 136, 139, 157, 157, 162, 163, 170, 170, 177, 177, 191], "ζ = 1/4*": [12, 12, 23, 42, 42, 58, 59, 64, 64, 127, 131, 131, 131, 133, 143, 157, 157, 162, 162, 170, 170, 177, 177, 191], "ζ = 1/2*": [23, 23, 42, 42, 45, 53, 55, 60, 60, 117, 133, 133, 134, 137, 146, 157, 157, 161, 162, 170, 170, 179, 179, 193], "ζ = 3/4*": [31, 31, 42, 42, 46, 51, 56, 56, 67, 103, 134, 134, 139, 140, 149, 157, 157, 159, 160, 170, 170, 180, 180, 195], "ζ = 1": [34, 34, 42, 42, 43, 49, 54, 54, 81, 91, 135, 135, 141, 142, 150, 157, 157, 158, 158, 170, 170, 181, 181, 196]}}, "density_of_states": {"bin_width_cm-1": 10, "percent_of_modes": [0, 0, 1, 6, 12, 9, 6, 1, 1, 2, 3, 5, 4, 5, 8, 10, 10, 10, 7, 2]}, "mean_frequency_cm-1": 115, "mean_frequency_by_element_cm-1": {"Cu": 123, "Cd": 95, "Sn": 129, "Te": 113}, "debye_temperature_of_the_mean_frequency_K": 221, "widest_gap_cm-1": 0, "zero_point_energy_meV_per_atom": 21.5, "vibrational_free_energy_meV_per_atom": {"50 K": 20, "100 K": 13, "200 K": -15, "298 K": -55, "600 K": -222, "1000 K": -502}, "vibrational_entropy_J_per_K_mol_atoms": {"50 K": 8.1, "100 K": 19.1, "200 K": 34.1, "298 K": 43.6, "600 K": 60.8, "1000 K": 73.5}, "isochoric_heat_capacity_J_per_K_mol_atoms": {"50 K": 11.7, "100 K": 19.4, "200 K": 23.3, "298 K": 24.2, "600 K": 24.8, "1000 K": 24.9}, "isochoric_specific_heat_at_298_K_J_per_g_K": 0.223, "mean_on_site_force_constant_N_per_m": {"Cu": 65, "Cd": 76, "Sn": 143, "Te": 118}, "rms_displacement_along_one_axis_at_298_K_Å": {"Cu": 0.14, "Cd": 0.138, "Sn": 0.112, "Te": 0.115}, "rms_displacement_along_one_axis_at_0_K_Å": {"Cu": 0.054, "Cd": 0.047, "Sn": 0.04, "Te": 0.041}, "rms_displacement_by_axis_at_298_K_Å": {"Cu": {"c": 0.145, "perpendicular to c": 0.137}, "Cd": {"c": 0.137, "perpendicular to c": 0.138}, "Sn": {"c": 0.107, "perpendicular to c": 0.114}, "Te": {"c": 0.113, "perpendicular to c": 0.115}}}, "measured": ["Measured: highest zone-centre phonon 196 cm⁻¹ (powder, Raman)."], "ground_state": {"method": "r²SCAN+rVV10", "program": "dft", "energy_above_hull_meV_per_atom": 12, "magnetic_order": "none"}, "notes_on_the_results": {"notes": ["The zone's boundary is listed only where a wave doubles the cell. The softest mode there has 47% of its kinetic energy on Te, 31% on Cd and 22% on Sn, and moves the atoms mostly perpendicular to c. Cd moves furthest.", "The spectrum has no gap wider than 6 cm⁻¹."]}, "run_times": {"this_property": ["r²SCAN+rVV10 single point (8 atoms, 8×8×8 k-mesh): 79 s on 4 vCPUs (AMD EPYC).", "r²SCAN+rVV10 single point, 34 runs: from 73 s (8 atoms, 8×8×8 k-mesh) to 5.7 min (16 atoms, 256 k-points) on 16 vCPUs, summing to 1.9 h.", "phonopy, phonon spectrum and thermal properties from given force constants (8 atoms): 1 s on 4 vCPUs (AMD EPYC).", "phonopy, phonon density of states from given force constants (8 atoms): 2 s on 4 vCPUs (AMD EPYC).", "phonopy, phonon dispersion from given force constants (8 atoms): 1 s on 4 vCPUs (AMD EPYC).", "Together these used 30 vCPU-hours."]}}